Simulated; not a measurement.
{"formula": "K4Pa3UO12", "space_group": "Im-3m", "property": "magnetic ordering temperature, exchange couplings and magnons", "method": {"name": "r²SCAN fit to collinear orders' energies, with a classical Monte Carlo", "program": "The DFT code and UppASD 6.0.2", "known_error": "Our tests had too few crystals with such spins to give its error."}, "notes": ["These values belong to the calculated collinear order, which may well not be the real one, and another order would have others.", "The couplings are from the energies of collinear orders, with the relaxed crystal held. 4 runs were made, in cells of up to 40 atoms. The k-meshes have 18 to 27 points.", "The Curie–Weiss temperature is much rougher than an ordering temperature, and can have the wrong sign where couplings compete.", "With the same couplings, quantum spins S would have mean-field and Curie–Weiss temperatures (S + 1)/S times as large as these classical ones.", "The remaining notes are on the crystal's structure and ground state.", "Few compounds of Pa have been made, so a missing competing phase is likelier than usual.", "A partly filled 5f shell has several states in r²SCAN, and a calculation can end in one that is up to 0.1 eV per atom above the lowest, with another gap and another ranking of the magnetic orders.", "The ground state's moments on uranium are the spins alone, without the orbital moments that spin–orbit coupling brings. The real moments on uranium, and their order, may be quite different, or they may vanish.", "r²SCAN puts the filled 5f levels of uranium too high and the empty ones too low, so the real gap may be much wider than r²SCAN's, as it was by 1.5 to 2 eV in our tests of three dioxides.", "With spin–orbit coupling a gap in r²SCAN is usually too narrow, so it needn't be nearer the real one than the gap without.", "r²SCAN can choose the wrong magnetic order, or give one to a crystal that really has none."], "caution": "Some of these results are doubtful; see the notes after them.", "values": {"curie_temperature_K": null}, "structure": {"cell": {"a": 8.687}, "sites": [["K", "8c", 0.25, 0.25, 0.25], ["Pa", "6b", 0, 0.5, 0.5], ["U", "2a", 0, 0, 0], ["O", "12d", 0.25, 0, 0.5], ["O", "12e", 0.2486, 0, 0]], "relaxed_in": "r²SCAN", "starting_structure": "a calculated one from the Alexandria database"}, "ground_state": {"method": "r²SCAN", "program": "dft", "energy_above_hull_meV_per_atom": 1, "magnetic_order": "ferromagnetic", "kind_of_order_is_decided_in_this_method": false}, "notes_on_the_results": {"notes": ["Because of the f moments of U, none of the figures below is given as a value.", "They are fitted to E = −Σ J e·e over pairs of unit vectors, so a positive J favours parallel spins. There are 2 couplings, out to 8.7 Å, which take in those of longer bonds. They have as many terms as there are energies, so nothing tests the fit. The spins are U 1.0 μB, by the orders' net moments. Spin–orbit coupling is left out, and the functional describes the f moments of U badly, so what follows may be far from the truth. One of the orders lies 0.17 meV per spin below the calculated order.", "The chief couplings in meV, each with the first atom's number of such neighbours: U–U 0.00 (8 at 7.52 Å), −0.04 (6 at 8.69 Å).", "All of one atom's couplings add up to: U −0.26 meV.", "Cooled in UppASD, the model ends in a spiral with a period of about 10 Å, 0.24 meV per spin below this order. In that state the U–U pairs at 7.52 Å that are parallel in this order have a mean cosine of 0.00, and the U–U pairs at 8.69 Å that are parallel in this order have a mean cosine of −1.00.", "In a classical Monte Carlo (UppASD) the cooled state orders at 0.66 K, against 0.90 K in mean field. That state isn't the collinear order that was calculated. The order's stiffness depends on distant couplings, which stand in for all longer ones, so the Monte Carlo's figure is rough. The Curie–Weiss temperature is −0.99 K for these classical spins.", "The remaining notes are on the crystal's structure and ground state.", "The magnetic order is undecided, since the lowest states are too close to rank with confidence. The spins lie 7.5 Å or more apart and hardly couple, so they would be paramagnetic at all but the lowest temperatures."]}, "run_times": {"this_property": ["r²SCAN single point, 2 runs (40 atoms, 18 k-points, spin-polarised): 17 to 27 s each on 16 vCPUs (Intel Xeon).", "r²SCAN single point, 2 runs (40 atoms, 3×3×3 k-mesh, spin-polarised): 39 to 46 s each on 4 vCPUs (Intel Xeon).", "UppASD, classical Heisenberg Monte Carlo temperature scan with the model's ground state (1 spin and 7 couplings per cell, supercells of some thousands of spins): 21 s on 16 vCPUs (Intel Xeon).", "Together these used 23 vCPU-minutes."]}}